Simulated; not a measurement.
{"formula": "Cs2Hg6S7", "space_group": "P4_2nm", "property": "the gap in a hybrid whose share of exact exchange follows the crystal's screening", "method": {"name": "a dielectric-dependent hybrid, starting from the crystal as relaxed in r²SCAN+rVV10", "program": "dft", "run_in": "DD-r²SCANH with spin–orbit coupling", "in_general": "DD-r²SCANH is r²SCAN with a share 1/ε∞ of exact exchange at every range. Elements beyond Ni bring spin–orbit coupling, except beside some lanthanides. Zero-point motion, narrowing wide gaps by up to 1 eV, is omitted. Allowing for both, over 39 solids (Riemelmoser et al., 2026, Nat. Commun. 17, 8323) its mean error was 0.1 eV for gaps under 4.5 eV and 0.4 above. HSE06 rivals it only below 2 eV. The DFT code gives the permittivity and the levels, and our own scripts find the band edges among them.", "caveats": ["This hybrid has no fitted number, but its authors chose r²SCAN as its base by agreement with measured band gaps, and this crystal may have been among those compared."]}, "structure": {"cell": {"a": 14.006, "c": 4.173}, "sites": [["Cs", "4c", 0.1694, 0.1694, 0], ["Hg", "4c", 0.4014, 0.4014, 0.1083], ["Hg", "8d", 0.0749, 0.652, 0.0085], ["S", "2a", 0, 0, 0.284], ["S", "4c", 0.3163, 0.3163, 0.5061], ["S", "8d", 0.0205, 0.3062, 0.5077]], "relaxed_in": "r²SCAN+rVV10", "starting_structure": "a measured one from the Crystallography Open Database"}, "values": {"band_gap_by_DD-r²SCANH_in_eV": 1.79, "excess_of_the_least_direct_gap_over_the_band_gap_by_DD-r²SCANH_in_eV": 0, "electronic_permittivity_by_r²SCAN": 6.6}, "notes_on_the_results": {"notes": ["The DFT code calculated the crystal as relaxed in r²SCAN+rVV10, with no atom moved, in the dielectric-dependent hybrid DD-r²SCANH, which here is r²SCAN with 15.2% exact exchange at every range.", "That share is the inverse of the electronic permittivity, which by perturbation theory in r²SCAN is 6.60, the mean of the principal values 6.37, 6.37 and 7.05.", "Band gap in DD-r²SCANH, with spin–orbit coupling: 1.79 eV, direct, at Γ. Without the coupling the band gap is 1.80 eV. The change that the coupling makes was found on a coarser k-mesh."]}, "run_times": {"this_calculation": ["r²SCAN DFPT permittivity and Born charges with their ground state (30 atoms, 32 k-points, 108-point k-mesh for the density and further k-points of its own for the field's response): 16 min on 16 vCPUs (Intel Xeon).", "r²SCAN-based global hybrid single point (30 atoms, 12 k-points): 2.2 min on 32 vCPUs (Intel Xeon).", "r²SCAN-based global hybrid single point (30 atoms, 4 k-points): 2.1 min on 16 vCPUs (Intel Xeon).", "r²SCAN-based global hybrid single point with band energies (30 atoms, 12 k-points, bands at 1 k-point): 1.7 min on 32 vCPUs (AMD EPYC).", "r²SCAN-based global hybrid single point with band energies (30 atoms, 4 k-points, bands at 2 k-points): 3.0 min on 16 vCPUs (Intel Xeon).", "r²SCAN+SOC single point with band energies (30 atoms, 16 k-points, with a search for the band edges over many further k-points): 79 s on 16 vCPUs (Intel Xeon).", "r²SCAN-based global hybrid+SOC single point with band energies (30 atoms, 4 k-points, bands at 1 k-point): 2.4 h on 16 vCPUs (Intel Xeon).", "Together these used 46 vCPU-hours."]}}